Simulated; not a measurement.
{"formula": "CmFeAsO", "space_group": "P4/nmm", "property": "Bader charges", "method": {"name": "r²SCAN, with Bader's analysis of the density", "program": "our DFT code", "known_error": "In our tests on over 100 crystals, our DFT code's and VASP's mean charges of an element differed by 0.01 e in the median, and by about 0.3 e at most, in perchlorates, where our DFT code's match a calculation with all the electrons."}, "notes": ["A Bader charge is not an oxidation state: in a salt it's usually smaller, and in an alloy it also counts how the atoms share the space.", "Our own script averages the atoms' charges, and gives any maximum of the density on a bond between two like atoms of a non-metal or metalloid to those atoms.", "The values leave out spin–orbit coupling.", "The remaining notes are on the crystal's structure and ground state.", "Nearly all the compounds of Cm from which the hull is built are copies of like elements' compounds, so a missing competing phase is likelier than usual.", "In square sheets of Fe in tetrahedra, r²SCAN gives moments that are too large, and often a gap. Real crystals with such sheets are mostly metals, with smaller moments or, as in FeSe and LiFeAs, no magnetic order.", "r²SCAN can choose the wrong magnetic order, or give one to a crystal that really has none."], "caution": "The crystal's structure or ground state is in some doubt; see the notes after the results.", "structure": {"origin_choice": 2, "cell": {"a": 3.958, "c": 8.677}, "sites": [["Cm", "2c", 0.25, 0.25, 0.362], ["Fe", "2a", 0.75, 0.25, 0], ["As", "2c", 0.25, 0.25, 0.8366], ["O", "2b", 0.75, 0.25, 0.5]], "relaxed_in": "r²SCAN", "starting_structure": "a guess, made by putting other elements into another crystal's structure, with its cell estimated from like compounds, by learned potentials and a fit to DFT's volumes"}, "values": {"mean_charges_e": {"Cm": 1.96, "Fe": 0.5, "As": -1.14, "O": -1.32}, "mean_basin_volumes_Å3": {"Cm": 18.1, "Fe": 13.0, "As": 24.8, "O": 12.1}}, "ground_state": {"method": "r²SCAN", "program": "our DFT code", "energy_above_hull_meV_per_atom": 0, "magnetic_order": "antiferromagnetic"}, "notes_on_the_results": {"notes": ["The remaining notes are on the crystal's structure and ground state.", "In its magnetic order, a distortion strains the crystal by up to 1.1%, which is averaged out in the structure that is given."]}, "run_times": {"this_property": ["Our DFT code, r²SCAN single point with Bader charges (16 atoms, 150 k-points, spin-polarised): 93 s on 16 vCPUs (Intel Xeon)."]}}